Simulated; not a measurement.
{"material": "amorphous Si₆₅N₃₅ at 2.403 g/cm³", "nominal_atomic_percent": {"N": 35.0, "Si": 65.0}, "how_its_cells_were_made": "Learned potentials (NEPs) cooled 6 melts of about 99 atoms (starting temperature 3200 to 3600 K) at 5.6 to 24 K/ps, at the stated density. Of several coolings of each, the amorphous one of lowest energy was annealed by the learned potential PET-MAD. The amorphous ones were 6 from NEP89. VASP, in r²SCAN+rVV10 without spin, then relaxed each glass's atoms at 0 K. Springs hindered gas molecules from forming while it was hot. The density is an input. So fast a quench leaves far more dangling bonds than a real film has, and the composition may really crystallise or unmix.", "cells": 6, "density": {"method": "It's an input.", "g_per_cm3": 2.4}, "pressure": {"method": "The static pressure at that density, in r²SCAN+rVV10 by our DFT code.", "known_error": "It was within 1.5 GPa of VASP's in 19 films. It depends on the quench, and isn't a prediction of a deposited film's stress.", "gpa": -5.3}, "thermal_conductivity": {"method": "Calculated by the harmonic theory of Allen and Feldman, in r²SCAN+rVV10 without spin, by our plane-wave PAW DFT code. That relaxed each cell's atoms again at its volume, to 0.003 eV/Å, and found its force constants by perturbation theory, at 500 eV and the k-point (¼, ¼, ¼). They were interpolated to 4×4×4 wavevectors, with the long-ranged forces of the Born charges. Those forces are left out in cells 1, 2, 3, 5 and 6, and the levels there are smeared by 0.05 eV. A mode's diffusivity sums its couplings to the others by the heat flux, and we gave that sum's delta function a Gaussian's standard deviation of 1.3 to 1.4 meV, which is four spacings of the lower half of the modes. The modes have Bose–Einstein statistics, and the structure is frozen at every temperature. Anharmonicity, the long free paths of sound waves, any electrons' heat and a film's interfaces are left out.", "known_error": "It failed its check, and can read far too low. For 17 films of silicon nitride, silicon and carbon at room temperature, it gave a median 0.7 of the measured value, and 0.4 to 1.0 for eight in ten. It told them apart no better than one constant does. Hydrogenated silicon came out at a third of the measured value, and a bulk diamond-like carbon at under a tenth. Three carbon films read 0.8 to 1.5 at room temperature, and 0.4 to 0.9 at 100 K.", "numerical_tests": "In tests on ten networks' cells, more k-points moved the value at 300 K by 1% or less, and the Born charges' forces by up to 3%. Twice the atoms raised silicon's by 11%. VASP's force constants, with our own sum, agreed within about 1% in one cell.", "cautions": ["Some of these results are doubtful; see the notes after them."], "at_300_k_w_per_m_k": 0.851, "its_standard_error_over_the_cells": 0.03, "by_cell_at_300_k_w_per_m_k": {"1": 0.898, "2": 0.811, "3": 0.827, "4": 0.944, "5": 0.853, "6": 0.773}, "thermal_diffusivity_at_300_k_mm2_per_s": 0.489, "by_temperature_w_per_m_k": {"100 K": 0.422, "150 K": 0.606, "200 K": 0.724, "250 K": 0.8, "300 K": 0.851, "400 K": 0.913, "500 K": 0.946, "600 K": 0.966}, "notes_on_the_results": {"cautions": ["In cell 4, halving or doubling the Gaussian changes the value at 300 K by 10%.", "In every cell, halving or doubling the Gaussian changes the value at 100 K by 11 to 20%.", "Cell 1: Its response to a field was very uneven, or off by over 10% by the program's estimate, so it was run again without the field."]}}, "minimum_thermal_conductivity": {"method": "Cahill and Pohl's formula, for comparison, with the speeds of sound from Voigt's averages of VASP's r²SCAN+rVV10 elastic constants. For those a learned potential proposed how the ions follow a strain.", "known_error": "For 17 films, the value at 300 K was a median 0.75 of the measured one, and 0.55 to 1.5 for eight in ten. It told them apart no better than one constant does.", "longitudinal_and_transverse_speeds_km_per_s": [8.23, 5.02], "at_300_k_w_per_m_k": 1.2, "at_high_temperature_w_per_m_k": 1.6}, "thermodynamics": {"method": "Our harmonic sums over the same r²SCAN+rVV10 modes of our DFT code, at constant volume.", "known_error": "They weren't checked against measurements. They leave out anharmonicity, expansion, the glass transition and the configurational entropy.", "heat_capacity_j_per_g_k": {"100 K": 0.23, "150 K": 0.397, "200 K": 0.534, "250 K": 0.641, "300 K": 0.724, "400 K": 0.839, "500 K": 0.909, "600 K": 0.953}, "vibrational_entropy_at_300_k_j_per_k_and_mole_of_atoms": 14.6, "zero_point_energy_mev_per_atom": 85.9}, "vibrations": {"method": "Our sums over the same harmonic r²SCAN+rVV10 modes and Allen–Feldman diffusivities of our DFT code, with the cells pooled. A participation ratio is 1 where all atoms share a mode's energy equally.", "known_error": "They weren't checked against measurements. In four cells of various glasses, VASP's wavenumbers agreed within about 5 cm⁻¹ (root mean square). So small a cell describes the lowest band poorly, and overstates a localised mode's participation ratio.", "columns": ["per cent of the modes", "their mean diffusivity in mm²/s", "per cent of the conductivity at 300 K", "their mean participation ratio at Γ", "per cent of the infrared intensity at Γ, by the Born charges of cell 4"], "by_wavenumber_per_cm": {"0 to 100": [2.0, 2.249, 13.8, 0.18, 0.1], "100 to 200": [14.1, 0.717, 29.4, 0.39, 0.6], "200 to 300": [15.0, 0.617, 25.1, 0.49, 1.0], "300 to 400": [17.7, 0.435, 18.6, 0.47, 2.0], "400 to 500": [15.7, 0.248, 8.2, 0.38, 4.8], "500 to 600": [8.0, 0.178, 2.5, 0.27, 4.8], "600 to 700": [5.5, 0.107, 0.9, 0.2, 5.9], "700 to 800": [6.5, 0.063, 0.5, 0.12, 30.1], "800 to 900": [8.2, 0.09, 0.7, 0.15, 25.5], "900 to 1000": [5.7, 0.098, 0.4, 0.13, 20.7], "1000 to 1100": [1.5, 0.029, 0.0, 0.05, 3.4], "1100 to 1200": [0.1, 0.0, 0.0, 0.02, 0.0], "1200 to 1300": [0.1, 0.002, 0.0, 0.02, 1.1]}}, "run_times": ["r²SCAN+rVV10 relaxation, perturbation theory with a field and Allen–Feldman sums in our DFT code, 2 runs (97 to 98 atoms): 511 to 726 s each on 16 vCPUs (AMD EPYC).", "r²SCAN+rVV10 relaxation, perturbation theory and Allen–Feldman sums in our DFT code, 5 runs (97 to 102 atoms): 454 to 705 s each on 16 vCPUs (AMD EPYC)."]}